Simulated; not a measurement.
{"formula": "Mg5(CO3)4(OH)2·4H2O", "space_group": "P2_1/c", "property": "electric field gradients and quadrupole couplings", "method": {"name": "r²SCAN+rVV10", "program": "dft", "known_error": "In our tests on 74 crystals, 83 quadrupole couplings of various elements lay typically 10% from the measured ones, and within 25% four times in five, though small ones can be far off."}, "notes": ["The gradients are for atoms at rest. Vzz is the tensor's principal value of largest size. A coupling is the size of eQVzz/h, for the isotope's tabulated quadrupole moment Q (Stone, IAEA, INDC(NDS)-0833, 2021). A site's number counts its element's sites in the structure's order.", "Our tests had no ²H. Where water or a CH₃, NH₃ or NH₄ group turns, a measured coupling is an average, and can be far smaller.", "The remaining notes are on the crystal's structure and ground state.", "The gap in r²SCAN+rVV10 is typically 20 to 30% too narrow, by our tests."], "caution": "Some of these results are doubtful; see the notes after them.", "structure": {"cell": {"a": 9.973, "b": 8.947, "c": 8.282, "beta": 114.03}, "sites": [["Mg", "2a", 0, 0, 0], ["Mg", "4e", 0.3442, 0.062, 0.9919], ["Mg", "4e", 0.3453, 0.0683, 0.3621], ["H", "4e", 0.1352, 0.5888, 0.8779], ["H", "4e", 0.1518, 0.6435, 0.3141], ["H", "4e", 0.2321, 0.6289, 0.6263], ["H", "4e", 0.2406, 0.582, 0.0846], ["H", "4e", 0.3087, 0.7067, 0.366], ["C", "4e", 0.0817, 0.2248, 0.7642], ["C", "4e", 0.474, 0.171, 0.7359], ["O", "4e", 0.0054, 0.1815, 0.1477], ["O", "4e", 0.0188, 0.1102, 0.7937], ["O", "4e", 0.2222, 0.2416, 0.8528], ["O", "4e", 0.2244, 0.5216, 0.6211], ["O", "4e", 0.2382, 0.5725, 0.9663], ["O", "4e", 0.2473, 0.6217, 0.3076], ["O", "4e", 0.4322, 0.193, 0.2172], ["O", "4e", 0.4913, 0.099, 0.8777], ["O", "4e", 0.5016, 0.1074, 0.6134]], "relaxed_in": "r²SCAN+rVV10", "starting_structure": "a measured one from the Crystallography Open Database"}, "values": {"sites": {"Mg1": {"Vzz_1e21_V_per_m2": 0.94, "asymmetry": 0.69, "Vzz_axis": "at 58° to its shortest bond (to O)", "isotope": "25Mg", "quadrupole_coupling_size_MHz": 4.55, "highest_NQR_line_MHz": 1.27}, "Mg2": {"Vzz_1e21_V_per_m2": -0.96, "asymmetry": 0.78, "Vzz_axis": "at 19° to its shortest bond (to O)", "isotope": "25Mg", "quadrupole_coupling_size_MHz": 4.63, "highest_NQR_line_MHz": 1.27}, "Mg3": {"Vzz_1e21_V_per_m2": 0.74, "asymmetry": 0.73, "Vzz_axis": "at 87° to its shortest bond (to O)", "isotope": "25Mg", "quadrupole_coupling_size_MHz": 3.54, "highest_NQR_line_MHz": 0.978}, "H1": {"Vzz_1e21_V_per_m2": 2.66, "asymmetry": 0.15, "isotope": "2H", "quadrupole_coupling_size_MHz": 0.184, "highest_NQR_line_MHz": 0.145}, "H2": {"Vzz_1e21_V_per_m2": 2.94, "asymmetry": 0.1, "isotope": "2H", "quadrupole_coupling_size_MHz": 0.203, "highest_NQR_line_MHz": 0.158}, "H3": {"Vzz_1e21_V_per_m2": 4.49, "asymmetry": 0.01, "isotope": "2H", "quadrupole_coupling_size_MHz": 0.31, "highest_NQR_line_MHz": 0.234}, "H4": {"Vzz_1e21_V_per_m2": 3.68, "asymmetry": 0.1, "isotope": "2H", "quadrupole_coupling_size_MHz": 0.254, "highest_NQR_line_MHz": 0.197}, "H5": {"Vzz_1e21_V_per_m2": 3.9, "asymmetry": 0.07, "isotope": "2H", "quadrupole_coupling_size_MHz": 0.269, "highest_NQR_line_MHz": 0.207}, "C1": {"Vzz_1e21_V_per_m2": 2.94, "asymmetry": 0.21}, "C2": {"Vzz_1e21_V_per_m2": 3.03, "asymmetry": 0.07}, "O1": {"Vzz_1e21_V_per_m2": 12.2, "asymmetry": 1.0, "isotope": "17O", "quadrupole_coupling_size_MHz": 7.53, "highest_NQR_line_MHz": 1.99}, "O2": {"Vzz_1e21_V_per_m2": 11.9, "asymmetry": 0.9, "isotope": "17O", "quadrupole_coupling_size_MHz": 7.36, "highest_NQR_line_MHz": 1.98}, "O3": {"Vzz_1e21_V_per_m2": 12.6, "asymmetry": 0.58, "isotope": "17O", "quadrupole_coupling_size_MHz": 7.81, "highest_NQR_line_MHz": 2.21}, "O4": {"Vzz_1e21_V_per_m2": 14.1, "asymmetry": 0.05, "isotope": "17O", "quadrupole_coupling_size_MHz": 8.74, "highest_NQR_line_MHz": 2.62}, "O5": {"Vzz_1e21_V_per_m2": -12.4, "asymmetry": 0.87, "isotope": "17O", "quadrupole_coupling_size_MHz": 7.69, "highest_NQR_line_MHz": 2.08}, "O6": {"Vzz_1e21_V_per_m2": -12.7, "asymmetry": 0.86, "isotope": "17O", "quadrupole_coupling_size_MHz": 7.88, "highest_NQR_line_MHz": 2.13}, "O7": {"Vzz_1e21_V_per_m2": 12.2, "asymmetry": 0.8, "isotope": "17O", "quadrupole_coupling_size_MHz": 7.58, "highest_NQR_line_MHz": 2.07}, "O8": {"Vzz_1e21_V_per_m2": 13.0, "asymmetry": 0.9, "isotope": "17O", "quadrupole_coupling_size_MHz": 8.02, "highest_NQR_line_MHz": 2.16}, "O9": {"Vzz_1e21_V_per_m2": 12.8, "asymmetry": 0.92, "isotope": "17O", "quadrupole_coupling_size_MHz": 7.92, "highest_NQR_line_MHz": 2.12}}}, "ground_state": {"method": "r²SCAN+rVV10", "program": "dft", "energy_above_hull_meV_per_atom": 11, "magnetic_order": "none"}, "notes_on_the_results": {"notes": ["Where the asymmetry is near 1, Vzz's sign and axis say little."]}, "run_times": {"this_property": ["r²SCAN+rVV10 single point with electric field gradients (74 atoms, 60 k-points): 43 s on 16 vCPUs (Intel Xeon)."]}}